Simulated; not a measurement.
{"formula": "CaSc2O4", "space_group": "Fd-3m", "property": "doping limits", "method": {"name": "r²SCAN supercells of the charged native defects, at one k-point, corrected for their size, and set against HSE06's band edges", "program": "VASP 6.6.1, with our DFT code for the band edges and the permittivity, and pydefect 0.10.1 for the correction", "known_error": "Where two crystals' limits differed by 0.75 eV or more, the one with the lower value had reached the higher measured carrier density in 26 of 26 p-type pairs, mostly against three oxides, and 36 of 47 n-type ones, and in wide gaps the limits can be too hopeful by 0.7 eV or more."}, "notes": ["The limits are from vacancies of Ca, Sc and O; interstitial Ca, Sc and O; the antisites O on Ca, O on Sc, Ca on O, Sc on O, Sc on Ca and Ca on Sc. Net charges are in brackets, with any spin. With its electrons paired, each is taken at its usual charges, or, if it has none, at growing charges of both signs, up to one that is too great for it, and beyond 4 only as far as its ions' full charges lead. Unpaired electrons are tried where one of those states has a level for them. A listed state needn't be the defect's stable one anywhere in the gap, and at a high charge may include carriers that the host traps beside it. The supercell has 84 atoms, and its images lie 11.1 Å apart. There, at one mean-value k-point, away from Γ, VASP relaxed 70 defect structures with PBEsol, and then, with r²SCAN, each defect's best at each charge that it held. A relaxation stops, often at its first step in the second functional, once it is predicted to gain under 4 meV more in the first or 8 meV in the second, and that gain is counted. One that runs out of steps may have up to 50 meV left. The size correction (after Kumagai and Oba) uses a static permittivity of 16.3.", "A limit is the Fermi level at which the first of these native defects costs nothing, and says nothing of whether a dopant dissolves or is shallow.", "The remaining notes are on the crystal's structure and ground state.", "The gap in r²SCAN is typically 20 to 30% too narrow, by our tests."], "caution": "Some of these results are doubtful; see the notes after them.", "structure": {"origin_choice": 2, "cell": {"a": 9.068}, "sites": [["Ca", "8a", 0.125, 0.125, 0.125], ["Sc", "16d", 0.5, 0.5, 0.5], ["O", "32e", 0.2662, 0.2662, 0.2662]], "relaxed_in": "r²SCAN", "starting_structure": "a calculated one from the Open Quantum Materials Database"}, "values": {"host_band_gap_eV": 5.57, "p_type_limit_above_valence_band_eV": 1.96, "n_type_limit_below_conduction_band_eV": 0.07, "growth_for_these_limits": "the best for each doping"}, "ground_state": {"method": "r²SCAN", "program": "our DFT code", "energy_above_hull_meV_per_atom": 25, "magnetic_order": "none"}, "notes_on_the_results": {"notes": ["Aligned by the mean electrostatic potential, HSE06's valence-band top lies 0.70 eV below r²SCAN's, and its conduction-band bottom 0.55 eV above r²SCAN's, whose gap is 4.32 eV with the supercell's settings. The chemical potentials are bounded by the crystal's competing phases, calculated in our DFT code with r²SCAN at 0 K, and by O₂ at 1000 K and 1 bar, with free energies from CODATA and the NIST-JANAF tables. Any lower form of its own formula is ignored. These energies put the crystal 8 meV per atom above its competing phases of other formulas, which is within the functional's error, so it is taken as level with them, which narrows the chemical potentials' range or fixes them.", "p-type limit: 1.96 eV, counted from the valence-band top into the gap. With the Fermi level there, Sc on Ca (+) costs nothing. This is with chemical potentials, counted from the elements at 0 K, of −5.34 eV for Ca, −7.99 eV for Sc and −1.10 eV for O, in equilibrium with O₂ gas at 1000 K and 1 bar, solid CaO from the Materials Project and solid Sc₂O₃ from the Materials Project.", "In that growth, with the Fermi level at the valence-band top, the formation energies, in the order in which the donors would pin it, are −1.96 eV for Sc on Ca (+), −1.42 eV for interstitial Ca (2+), −1.94 eV for interstitial Sc (3+), −3.14 eV for Sc on O (5+), −1.25 eV for the O vacancy (2+), −2.06 eV for Ca on O (4+), −0.67 eV for Sc on O (4+, spin 1/2), 0.60 eV for Ca on O (3+, spin 1/2), 2.57 eV for O on Ca (3+, spin 1/2), 3.18 eV for Sc on O (3+), 2.43 eV for interstitial Sc (2+, spin 1/2), 1.69 eV for the O vacancy (+, spin 1/2), 3.48 eV for O on Ca (2+), 4.53 eV for Ca on O (2+), 7.56 eV for Sc on O (2+, spin 1/2), 4.07 eV for O on Ca (+, spin 1/2), 6.14 eV for O on Sc (+, spin 1) and 12.67 eV for Sc on O (+). Sc on Ca (+) has 4 O at 2.03 Å, where Ca had 4 O at 2.22 Å.", "n-type limit: 0.07 eV, counted from the conduction-band bottom into the gap. With the Fermi level there, Ca on Sc (−) costs nothing. This is with chemical potentials, counted from the elements at 0 K, of −0.01 eV for Ca, 0.00 eV for Sc and −6.43 eV for O, in equilibrium with elemental Sc, solid CaO from the Materials Project and solid Sc₂O₃ from the Materials Project.", "In that growth, with the Fermi level at the conduction-band bottom, the formation energies, in the order in which the acceptors would pin it, are −0.07 eV for Ca on Sc (−), 1.69 eV for the Sc vacancy (3−), 1.45 eV for the Ca vacancy (2−), 1.63 eV for interstitial O (2−), 4.13 eV for O on Sc (5−), 4.46 eV for O on Ca (4−), 6.66 eV for O on Sc (4−, spin 1/2), 6.74 eV for O on Ca (3−, spin 1/2), 8.60 eV for O on Sc (3−), 5.74 eV for the Sc vacancy (2−, spin 1/2), 8.55 eV for O on Ca (2−), 4.54 eV for interstitial O (−, spin 1/2), 5.84 eV for Sc on O (−), 5.88 eV for the Ca vacancy (−, spin 1/2), 12.16 eV for O on Sc (2−, spin 1/2), 12.14 eV for O on Ca (−, spin 1/2) and 16.09 eV for O on Sc (−). Ca on Sc (−) has 6 O at 2.31 Å, where Sc had 6 O at 2.13 Å.", "HSE06 often falls short in a gap this wide. DD-RSH-CAM, a hybrid whose exact exchange follows the crystal's screening in r²SCAN, puts the band edges 7.4 eV apart, by our DFT code and without spin–orbit coupling. In oxides that is often 0.5 eV or more too wide. With its edges in place of HSE06's, the same defects would give a p-type limit of 2.95 eV and an n-type limit of 0.90 eV. In our tests on four oxides and nitrides, published n-type limits lay within about 0.2 eV of DD-RSH-CAM's, and three p-type ones between the two hybrids'.", "O on Ca (4+), O on Sc (3+) and O on Sc (2+) are left out, since each doesn't hold that charge here, and takes electrons from the valence band or from distant atoms. Ca on O (2−), Ca on O (−), Sc on O (3−) and Sc on O (2−) are left out, since each doesn't hold that charge here, and gives electrons to the conduction band or to distant atoms. Whether a defect holds a charge was tested only in PBEsol or r²SCAN, so a state that is left out might be held with the Fermi level between r²SCAN's band edge and HSE06's. The n-type limit lies beyond r²SCAN's own band edge, so such a state could pin the Fermi level sooner. One of the runs for each of Sc on O (5+) and O on Ca (4−) gave no usable energy, so a cheaper form may have been missed. A hole or an electron in a wide orbital that is made of a band's own states is taken to move with that band's edge from r²SCAN to HSE06. The formation energies above include that change, which is 1.11 eV for Sc on O (−).", "The remaining notes are on the crystal's structure and ground state.", "The crystal lies 25 meV per atom above another structure of this formula, a measured one (COD 1528585) in space group Pnma."]}, "run_times": {"this_property": ["Our DFT code, r²SCAN single point (14 atoms, 4×4×4 k-mesh): 6 s on 4 vCPUs (Intel Xeon).", "Our DFT code, HSE06 single point with band energies (14 atoms, 3×3×3 k-mesh, bands at 1 k-point): 11 s on 16 vCPUs (Intel Xeon).", "Our DFT code, r²SCAN single point with band energies (14 atoms, 5×5×5 k-mesh, bands at 4 k-points): 6 s on 4 vCPUs (Intel Xeon).", "Our DFT code, r²SCAN DFPT Γ-point phonons, permittivity and Born charges with their ground state (14 atoms, 4×4×4 k-mesh, further k-points of its own for the field's response): 21 s on 16 vCPUs (AMD EPYC).", "pydefect, finite-size charge corrections, 106 runs: 1 to 3 s each on 4 vCPUs, summing to 3.3 min.", "Our DFT code, r²SCAN DFPT permittivity and Born charges with their ground state (14 atoms, 4×4×4 k-mesh, further k-points of its own for the field's response): 19 s on 4 vCPUs (AMD EPYC).", "Our DFT code, RPA@r²SCAN dielectric matrix at one q-point with its ground state (14 atoms, 4 k-points, 778 empty bands, 150 eV screening cutoff): 15 s on 16 vCPUs (Intel Xeon).", "Our DFT code, DD-RSH-CAM single point (14 atoms, 3×3×3 k-mesh): 20 s on 16 vCPUs (Intel Xeon).", "Our DFT code, DD-RSH-CAM's screened stand-in single point with band energies (14 atoms, 3×3×3 k-mesh, bands at 1 k-point): 22 s on 16 vCPUs (Intel Xeon).", "Its runs, timed or not, include those on the perfect crystal, and any on an element, but not those behind its hull of competing phases."]}}